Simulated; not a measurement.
{"material": "amorphous Ti₀.₈Ga₀.₂O₁.₉ on InGaAs₂", "family": "amorphous insulators on silicon, germanium and other cubic channels", "design": {"channel": "InGaAs2", "host": "Ti", "guest": "Ga", "share": 0.2, "nitrogen": 0}, "what": "one periodic stack of amorphous Ti₀.₈Ga₀.₂O₁.₉ and InGaAs₂(001), with two interfaces", "formula": "Ga34In24Ti40As40O107", "method": "A stack is periodic, with two abrupt interfaces on InGaAs₂(001), and has no native oxide, interlayer, hydrogen or fixed charge. Both of the channel's faces end in Ga and In. The insulator has just enough extra anions to take the electrons of the faces' cut bonds. The channel is an unstrained, ordered cell of eight atoms, and not a random alloy. The insulator was melted and quenched between the faces by the learned potential PET-MAD, with every mass set to 25 u, under restraints that keep the channel whole, its back bonds free of anions, the anions apart and the film unpolarised. Then r²SCAN relaxed it for up to about eight steps at one k-point, with the channel's inner planes held, and lined up the two sides by the potentials at their atoms. The insulator's edges are medians over 6 cells of the glass alone, which PET-MAD quenched and r²SCAN relaxed. They are from PBE0 with 1/ε∞ of exact exchange, in one snapshot of PET-MAD's zero-point and 300 K vibrations. The channel's edges are HSE06's at r²SCAN's lattice, with the valence edge raised as spin–orbit coupling raises r²SCAN's. The code is our DFT code, but for the channel's lattice and spin–orbit shift and the glass's ε∞, which are VASP's.", "check_against_measurements": {"summary": "This method failed its check, against internal photoemission from one group on 12 channels and photoemission from seven groups on silicon. Between channels, a change in the insulator's conduction edge over the channel's valence edge was 0.68 eV off (root mean square), where 0.5 was allowed and predicting no change gives 0.70. A change of insulator was 0.69 eV off for electrons, against 0.64, and 0.87 for holes, against 0.92. Without silica, both were about twice as far off as predicting no change. Against internal photoemission, the conduction edges of insulators other than silica lay 0.5 eV too low on silicon, on average, and 0.5 eV too high on germanium. Barriers for holes were 0.7 eV too high on average, and Al₂O₃'s and HfO₂'s on silicon 0.9 to 2.3 eV too high. Nine of the alloy channels weren't compared, SiGe among them. The channel's gap, which the barrier for electrons subtracts, is unchecked, as are the density, the permittivity and the bonds.", "properties": {}}, "caveats": ["The potential feels no long-range field, and it sets where the ions near the interface end up, and so the interface's dipole. Melting eight pairs again in r²SCAN moved their mean barriers by up to 0.7 eV, and the standard errors leave that out.", "A stack has a gap if r²SCAN gives it over 0.3 eV at its one k-point. The others are averaged in, and the mean is unsound if they are the majority.", "By our own rule, a cell is partly crystallised if its cations' strongest Bragg peak is over half a perfect crystal's. Glassy ones have 0.15 to 0.4 of it, and some lie between.", "The hybrid's gaps of these glasses can miss those of real films by about 2 eV either way. Silica's is 9.9 eV against a measured 8.9 (Afanas'ev and Stesmans, 2000)."], "this_stack": {"electron_barrier_ev": 1.542, "hole_barrier_ev": 2.771, "r2scan_gap_at_one_k_point_ev": 1.293}, "mean_of_all_stacks": {"electron_barrier_ev": 1.596, "hole_barrier_ev": 2.717, "percent_with_a_gap": 100.0}, "partly_crystallised": false, "strongest_bragg_peak_of_the_cations": 0.212, "mean_atom_of_the_channel_faces": {"bonds_to_insulator_anions": 2.25, "bonds_to_insulator_cations": 0.5, "bonds_along_the_face": 0.0, "share_with_under_four_bonds": 0.062}, "largest_force_left_ev_angstrom": 0.181, "quench_ps": 15.0, "structure_from_learned_potential": {"lattice_angstrom": [[11.782, 0.0, 0.0], [0.0, 11.782, 0.0], [0.0, 0.0, 32.49]], "sites_fractional": [["Ga", 0.0265, 0.0136, 0.4576], ["In", 0.277, 0.2803, 0.4413], ["Ga", 0.9931, 0.4997, 0.4467], ["In", 0.2867, 0.7829, 0.4617], ["Ga", 0.5036, 0.9986, 0.4513], ["In", 0.7554, 0.2619, 0.452], ["Ga", 0.5012, 0.5091, 0.446], ["In", 0.7151, 0.7313, 0.4558], ["As", 0.1152, 0.3813, 0.4028], ["As", 0.3931, 0.1266, 0.4053], ["As", 0.1217, 0.8723, 0.4136], ["As", 0.3834, 0.6431, 0.407], ["As", 0.6171, 0.3756, 0.4059], ["As", 0.8868, 0.1202, 0.4121], ["As", 0.6162, 0.8754, 0.4058], ["As", 0.8765, 0.637, 0.4101], ["Ga", 0.9992, 0.2471, 0.3633], ["In", 0.2486, 0.9999, 0.3639], ["Ga", 0.0004, 0.7544, 0.3647], ["In", 0.2548, 0.5093, 0.3621], ["Ga", 0.5036, 0.2512, 0.3608], ["In", 0.7533, 0.0016, 0.3634], ["Ga", 0.5013, 0.7562, 0.361], ["In", 0.754, 0.504, 0.3626], ["As", 0.1151, 0.125, 0.3173], ["As", 0.385, 0.375, 0.3173], ["As", 0.1151, 0.625, 0.3173], ["As", 0.385, 0.875, 0.3173], ["As", 0.6151, 0.125, 0.3173], ["As", 0.885, 0.375, 0.3173], ["As", 0.6151, 0.625, 0.3173], ["As", 0.885, 0.875, 0.3173], ["Ga", 0.0, 0.0, 0.272], ["In", 0.25, 0.25, 0.272], ["Ga", 0.0, 0.5, 0.272], ["In", 0.25, 0.75, 0.272], ["Ga", 0.5, 0.0, 0.272], ["In", 0.75, 0.25, 0.272], ["Ga", 0.5, 0.5, 0.272], ["In", 0.75, 0.75, 0.272], ["As", 0.1151, 0.375, 0.2266], ["As", 0.385, 0.125, 0.2266], ["As", 0.1151, 0.875, 0.2266], ["As", 0.385, 0.625, 0.2266], ["As", 0.6151, 0.375, 0.2266], ["As", 0.885, 0.125, 0.2266], ["As", 0.6151, 0.875, 0.2266], ["As", 0.885, 0.625, 0.2266], ["Ga", 0.0, 0.25, 0.1813], ["In", 0.25, 0.0, 0.1813], ["Ga", 0.0, 0.75, 0.1813], ["In", 0.25, 0.5, 0.1813], ["Ga", 0.5, 0.25, 0.1813], ["In", 0.75, 0.0, 0.1813], ["Ga", 0.5, 0.75, 0.1813], ["In", 0.75, 0.5, 0.1813], ["As", 0.1151, 0.125, 0.136], ["As", 0.385, 0.375, 0.136], ["As", 0.1151, 0.625, 0.136], ["As", 0.385, 0.875, 0.136], ["As", 0.6151, 0.125, 0.136], ["As", 0.885, 0.375, 0.136], ["As", 0.6151, 0.625, 0.136], ["As", 0.885, 0.875, 0.136], ["Ga", 0.9996, 0.9972, 0.0905], ["In", 0.2423, 0.2559, 0.0903], ["Ga", 0.9937, 0.4983, 0.0884], ["In", 0.2547, 0.7469, 0.0913], ["Ga", 0.4999, 0.0006, 0.0915], ["In", 0.7388, 0.262, 0.0918], ["Ga", 0.4984, 0.5004, 0.0917], ["In", 0.7541, 0.7514, 0.088], ["As", 0.101, 0.3664, 0.0409], ["As", 0.3866, 0.129, 0.0498], ["As", 0.1316, 0.8805, 0.0467], ["As", 0.3735, 0.6143, 0.0435], ["As", 0.6288, 0.4042, 0.0462], ["As", 0.8687, 0.125, 0.0495], ["As", 0.6167, 0.889, 0.0412], ["As", 0.8857, 0.6248, 0.0412], ["Ga", 0.9943, 0.2154, 0.9999], ["In", 0.2444, 0.0328, 0.9988], ["Ga", 0.0386, 0.7345, 0.0049], ["In", 0.2256, 0.4951, 0.993], ["Ga", 0.4837, 0.2897, 0.0154], ["In", 0.7378, 0.0344, 0.9922], ["Ga", 0.5302, 0.7169, 0.013], ["In", 0.7482, 0.5434, 0.9805], ["Ga", 0.5781, 0.0606, 0.7283], ["O", 0.1073, 0.3625, 0.7382], ["Ti", 0.1295, 0.2027, 0.5196], ["Ti", 0.0244, 0.0708, 0.84], ["O", 0.4687, 0.0094, 0.5537], ["Ga", 0.4823, 0.4771, 0.7661], ["O", 0.2583, 0.5031, 0.5423], ["O", 0.1201, 0.1365, 0.4705], ["O", 0.4994, 0.408, 0.534], ["Ti", 0.9477, 0.8891, 0.6314], ["Ti", 0.3933, 0.4009, 0.6757], ["Ti", 0.6468, 0.3463, 0.696], ["Ti", 0.259, 0.0762, 0.8999], ["O", 0.9665, 0.7179, 0.8722], ["Ga", 0.5196, 0.3269, 0.5799], ["O", 0.8388, 0.3365, 0.6569], ["O", 0.5945, 0.5747, 0.7503], ["O", 0.2181, 0.6733, 0.6338], ["O", 0.5931, 0.0278, 0.7848], ["Ti", 0.3449, 0.0929, 0.5803], ["O", 0.1941, 0.0815, 0.5537], ["O", 0.6582, 0.8109, 0.5068], ["O", 0.3529, 0.562, 0.7662], ["O", 0.6215, 0.6606, 0.9761], ["Ti", 0.1148, 0.9202, 0.5521], ["Ga", 0.8626, 0.4711, 0.7723], ["O", 0.6514, 0.1967, 0.727], ["O", 0.006, 0.9632, 0.5145], ["Ga", 0.4154, 0.8582, 0.7317], ["O", 0.6617, 0.7325, 0.6735], ["O", 0.0061, 0.4938, 0.8024], ["O", 0.754, 0.3781, 0.7366], ["O", 0.9909, 0.9427, 0.8185], ["O", 0.3129, 0.8131, 0.7699], ["O", 0.0266, 0.5562, 0.6671], ["O", 0.9148, 0.313, 0.7798], ["O", 0.5903, 0.0952, 0.4844], ["O", 0.65, 0.4902, 0.6739], ["O", 0.2994, 0.4488, 0.855], ["Ga", 0.895, 0.8452, 0.7916], ["O", 0.2838, 0.1576, 0.9527], ["Ti", 0.7446, 0.2749, 0.6107], ["O", 0.8381, 0.5687, 0.6195], ["Ti", 0.9997, 0.6538, 0.7103], ["O", 0.8904, 0.8718, 0.7351], ["O", 0.3028, 0.2674, 0.6882], ["Ti", 0.9288, 0.446, 0.6295], ["Ti", 0.6662, 0.3621, 0.8279], ["O", 0.3749, 0.4262, 0.4615], ["Ti", 0.7434, 0.5335, 0.5754], ["Ti", 0.8651, 0.1376, 0.9169], ["Ti", 0.6217, 0.287, 0.9276], ["O", 0.5937, 0.6018, 0.4765], ["Ti", 0.2861, 0.6377, 0.6813], ["O", 0.8718, 0.0058, 0.949], ["O", 0.3966, 0.1502, 0.8201], ["O", 0.6308, 0.0662, 0.862], ["O", 0.6446, 0.2497, 0.6513], ["O", 0.1661, 0.6607, 0.724], ["O", 0.9017, 0.3815, 0.4648], ["O", 0.7603, 0.0227, 0.5463], ["O", 0.9353, 0.2417, 0.9477], ["O", 0.4544, 0.3753, 0.6293], ["O", 0.1133, 0.1644, 0.6803], ["O", 0.7175, 0.1554, 0.9415], ["Ti", 0.3749, 0.3184, 0.8452], ["Ga", 0.6059, 0.8633, 0.7927], ["Ti", 0.8471, 0.0035, 0.7153], ["O", 0.4169, 0.7303, 0.5284], ["Ti", 0.1576, 0.3377, 0.6887], ["Ti", 0.0687, 0.3338, 0.7966], ["O", 0.304, 0.9044, 0.591], ["O", 0.2255, 0.402, 0.937], ["O", 0.5082, 0.3876, 0.8127], ["O", 0.8861, 0.1749, 0.7075], ["Ga", 0.5667, 0.6939, 0.5244], ["O", 0.3562, 0.0803, 0.6371], ["O", 0.0717, 0.1667, 0.7972], ["O", 0.9743, 0.7135, 0.7866], ["O", 0.1131, 0.6265, 0.9725], ["Ti", 0.3592, 0.9152, 0.6436], ["O", 0.8212, 0.0696, 0.7682], ["Ti", 0.0377, 0.9676, 0.9454], ["O", 0.989, 0.7624, 0.6651], ["O", 0.0678, 0.0747, 0.988], ["O", 0.7641, 0.269, 0.5152], ["O", 0.1812, 0.6644, 0.8228], ["O", 0.0738, 0.5727, 0.4873], ["O", 0.5222, 0.9, 0.6352], ["Ti", 0.7978, 0.2305, 0.7541], ["Ti", 0.8824, 0.3616, 0.5224], ["O", 0.5042, 0.2277, 0.9629], ["O", 0.1985, 0.9614, 0.9368], ["O", 0.0729, 0.3309, 0.8536], ["O", 0.2739, 0.2447, 0.8848], ["O", 0.6665, 0.4014, 0.5912], ["O", 0.2313, 0.9533, 0.6759], ["Ti", 0.2435, 0.1441, 0.7983], ["O", 0.8632, 0.1552, 0.6109], ["O", 0.2462, 0.4717, 0.6762], ["Ti", 0.2547, 0.6758, 0.7747], ["Ga", 0.3809, 0.8764, 0.5371], ["O", 0.471, 0.319, 0.895], ["O", 0.9667, 0.1834, 0.5327], ["O", 0.0266, 0.0635, 0.9007], ["Ti", 0.0007, 0.6543, 0.9223], ["O", 0.3867, 0.2293, 0.5729], ["Ti", 0.9006, 0.0724, 0.5603], ["O", 0.0626, 0.3611, 0.5275], ["O", 0.8869, 0.5763, 0.7306], ["O", 0.0831, 0.5459, 0.8885], ["Ti", 0.4891, 0.0283, 0.843], ["Ti", 0.1695, 0.4176, 0.8842], ["O", 0.3639, 0.7808, 0.6838], ["Ti", 0.2546, 0.0988, 0.6907], ["O", 0.4409, 0.0043, 0.7111], ["O", 0.2522, 0.0911, 0.7471], ["O", 0.6958, 0.9784, 0.6965], ["O", 0.0498, 0.799, 0.5896], ["O", 0.4968, 0.8803, 0.833], ["O", 0.6197, 0.1931, 0.5745], ["O", 0.0055, 0.8109, 0.9537], ["O", 0.8812, 0.3689, 0.5835], ["O", 0.8614, 0.1134, 0.8564], ["O", 0.712, 0.2239, 0.8051], ["Ti", 0.033, 0.6332, 0.8306], ["Ti", 0.6618, 0.87, 0.6533], ["O", 0.6367, 0.6356, 0.5698], ["O", 0.3667, 0.371, 0.9904], ["Ti", 0.3574, 0.2898, 0.9385], ["O", 0.8229, 0.5081, 0.5277], ["O", 0.0067, 0.9979, 0.5929], ["O", 0.3913, 0.9222, 0.4797], ["O", 0.2137, 0.8458, 0.5197], ["O", 0.7531, 0.8875, 0.813], ["O", 0.9468, 0.0083, 0.669], ["O", 0.1912, 0.0546, 0.8467], ["O", 0.6974, 0.323, 0.8789], ["O", 0.497, 0.3738, 0.7201], ["O", 0.878, 0.5909, 0.94], ["Ti", 0.5863, 0.6112, 0.6973], ["Ga", 0.3564, 0.4051, 0.5181], ["Ti", 0.737, 0.0657, 0.8215], ["O", 0.3975, 0.0296, 0.8906], ["O", 0.2628, 0.2768, 0.5064], ["Ti", 0.6157, 0.0746, 0.5386], ["O", 0.7547, 0.4754, 0.8135], ["O", 0.5567, 0.8061, 0.7451], ["O", 0.6729, 0.4002, 0.9555], ["O", 0.0469, 0.547, 0.5872], ["Ti", 0.1114, 0.5059, 0.5355], ["O", 0.7992, 0.8783, 0.6229], ["Ti", 0.9576, 0.1928, 0.6588], ["O", 0.2476, 0.298, 0.8003], ["O", 0.4333, 0.5706, 0.6819], ["O", 0.0458, 0.3301, 0.6462], ["Ti", 0.0692, 0.6664, 0.622]]}, "structure_after_r2scan": {"lattice_angstrom": [[11.782, 0.0, 0.0], [0.0, 11.782, 0.0], [0.0, 0.0, 32.49]], "sites_fractional": [["Ga", 0.0307, 0.0074, 0.4598], ["In", 0.2738, 0.277, 0.4414], ["Ga", 0.9814, 0.4869, 0.4449], ["In", 0.3092, 0.7779, 0.4684], ["Ga", 0.5131, 0.0104, 0.4481], ["In", 0.7468, 0.241, 0.4503], ["Ga", 0.5053, 0.5025, 0.4429], ["In", 0.712, 0.733, 0.4556], ["As", 0.1129, 0.377, 0.4024], ["As", 0.3902, 0.1267, 0.404], ["As", 0.1294, 0.8625, 0.4171], ["As", 0.3853, 0.6421, 0.4077], ["As", 0.6214, 0.3695, 0.4044], ["As", 0.8932, 0.1144, 0.4119], ["As", 0.6174, 0.8759, 0.4046], ["As", 0.8739, 0.6361, 0.4104], ["Ga", 0.9982, 0.2443, 0.3627], ["In", 0.2438, 0.9941, 0.3649], ["Ga", 0.003, 0.7549, 0.3658], ["In", 0.2534, 0.5089, 0.3629], ["Ga", 0.5024, 0.251, 0.3601], ["In", 0.7557, 0.0022, 0.3629], ["Ga", 0.5011, 0.7552, 0.3609], ["In", 0.7538, 0.504, 0.3622], ["As", 0.1151, 0.125, 0.3173], ["As", 0.385, 0.375, 0.3173], ["As", 0.1151, 0.625, 0.3173], ["As", 0.385, 0.875, 0.3173], ["As", 0.6151, 0.125, 0.3173], ["As", 0.885, 0.375, 0.3173], ["As", 0.6151, 0.625, 0.3173], ["As", 0.885, 0.875, 0.3173], ["Ga", 0.0, 0.0, 0.272], ["In", 0.25, 0.25, 0.272], ["Ga", 0.0, 0.5, 0.272], ["In", 0.25, 0.75, 0.272], ["Ga", 0.5, 0.0, 0.272], ["In", 0.75, 0.25, 0.272], ["Ga", 0.5, 0.5, 0.272], ["In", 0.75, 0.75, 0.272], ["As", 0.1151, 0.375, 0.2266], ["As", 0.385, 0.125, 0.2266], ["As", 0.1151, 0.875, 0.2266], ["As", 0.385, 0.625, 0.2266], ["As", 0.6151, 0.375, 0.2266], ["As", 0.885, 0.125, 0.2266], ["As", 0.6151, 0.875, 0.2266], ["As", 0.885, 0.625, 0.2266], ["Ga", 0.0, 0.25, 0.1813], ["In", 0.25, 0.0, 0.1813], ["Ga", 0.0, 0.75, 0.1813], ["In", 0.25, 0.5, 0.1813], ["Ga", 0.5, 0.25, 0.1813], ["In", 0.75, 0.0, 0.1813], ["Ga", 0.5, 0.75, 0.1813], ["In", 0.75, 0.5, 0.1813], ["As", 0.1151, 0.125, 0.136], ["As", 0.385, 0.375, 0.136], ["As", 0.1151, 0.625, 0.136], ["As", 0.385, 0.875, 0.136], ["As", 0.6151, 0.125, 0.136], ["As", 0.885, 0.375, 0.136], ["As", 0.6151, 0.625, 0.136], ["As", 0.885, 0.875, 0.136], ["Ga", 0.0019, 0.9949, 0.0908], ["In", 0.2452, 0.2524, 0.0905], ["Ga", 0.9967, 0.4951, 0.089], ["In", 0.2603, 0.7412, 0.092], ["Ga", 0.5031, 0.9969, 0.092], ["In", 0.7442, 0.2572, 0.0914], ["Ga", 0.5027, 0.4969, 0.0912], ["In", 0.7554, 0.7493, 0.0882], ["As", 0.1011, 0.3591, 0.0411], ["As", 0.3898, 0.1239, 0.0503], ["As", 0.1348, 0.8752, 0.0487], ["As", 0.377, 0.6085, 0.0431], ["As", 0.6344, 0.3998, 0.0456], ["As", 0.8714, 0.1176, 0.0485], ["As", 0.6176, 0.884, 0.0404], ["As", 0.8875, 0.6189, 0.0421], ["Ga", 0.9991, 0.2059, 0.9992], ["In", 0.2493, 0.0211, 0.0005], ["Ga", 0.0431, 0.7268, 0.0082], ["In", 0.2339, 0.4818, 0.9945], ["Ga", 0.491, 0.2803, 0.0161], ["In", 0.7435, 0.0232, 0.9917], ["Ga", 0.5343, 0.7099, 0.0122], ["In", 0.7528, 0.5342, 0.981], ["Ga", 0.6008, 0.0548, 0.725], ["O", 0.1258, 0.3402, 0.7362], ["Ti", 0.1352, 0.1991, 0.521], ["Ti", 0.0331, 0.0492, 0.84], ["O", 0.5036, 0.0333, 0.5474], ["Ga", 0.4936, 0.4663, 0.7701], ["O", 0.2628, 0.5085, 0.5334], ["O", 0.1202, 0.1357, 0.472], ["O", 0.5043, 0.4163, 0.5357], ["Ti", 0.9758, 0.8784, 0.6327], ["Ti", 0.4075, 0.3914, 0.6797], ["Ti", 0.6695, 0.3538, 0.6979], ["Ti", 0.2633, 0.0597, 0.9016], ["O", 0.0052, 0.7177, 0.8797], ["Ga", 0.5251, 0.3368, 0.5824], ["O", 0.8166, 0.3549, 0.6622], ["O", 0.6025, 0.5725, 0.7583], ["O", 0.2408, 0.6516, 0.6279], ["O", 0.6095, 0.0172, 0.7803], ["Ti", 0.3691, 0.0939, 0.5762], ["O", 0.2121, 0.0785, 0.5533], ["O", 0.6493, 0.8028, 0.5086], ["O", 0.3601, 0.545, 0.7736], ["O", 0.6269, 0.6523, 0.976], ["Ti", 0.1303, 0.9231, 0.5513], ["Ga", 0.8882, 0.464, 0.7767], ["O", 0.6764, 0.19, 0.7253], ["O", 0.0094, 0.9695, 0.5187], ["Ga", 0.427, 0.8512, 0.7259], ["O", 0.6837, 0.7291, 0.6762], ["O", 0.0372, 0.4748, 0.8044], ["O", 0.7666, 0.3725, 0.7427], ["O", 0.9979, 0.9182, 0.8203], ["O", 0.3268, 0.7969, 0.7633], ["O", 0.0489, 0.5333, 0.6588], ["O", 0.9352, 0.3013, 0.7783], ["O", 0.615, 0.1063, 0.4759], ["O", 0.658, 0.5026, 0.6817], ["O", 0.3009, 0.4304, 0.8548], ["Ga", 0.8926, 0.8183, 0.7985], ["O", 0.2893, 0.1436, 0.9535], ["Ti", 0.7436, 0.2672, 0.6165], ["O", 0.8505, 0.5612, 0.6199], ["Ti", 0.0294, 0.6246, 0.7025], ["O", 0.9006, 0.8472, 0.7417], ["O", 0.3234, 0.2545, 0.688], ["Ti", 0.9255, 0.4293, 0.6336], ["Ti", 0.6838, 0.3477, 0.8274], ["O", 0.3847, 0.4133, 0.46], ["Ti", 0.7516, 0.5264, 0.5777], ["Ti", 0.8739, 0.1253, 0.9159], ["Ti", 0.6293, 0.2739, 0.9279], ["O", 0.599, 0.5932, 0.4745], ["Ti", 0.3053, 0.6297, 0.6777], ["O", 0.8781, 0.9941, 0.9485], ["O", 0.4054, 0.1378, 0.8226], ["O", 0.6347, 0.0557, 0.8604], ["O", 0.6379, 0.25, 0.6551], ["O", 0.1864, 0.6457, 0.72], ["O", 0.8959, 0.3668, 0.4666], ["O", 0.7705, 0.0257, 0.5467], ["O", 0.9445, 0.2298, 0.9461], ["O", 0.4604, 0.3868, 0.631], ["O", 0.1436, 0.1447, 0.678], ["O", 0.7256, 0.1429, 0.941], ["Ti", 0.3856, 0.3025, 0.8467], ["Ga", 0.6094, 0.8565, 0.7903], ["Ti", 0.8691, 0.98, 0.7204], ["O", 0.4251, 0.735, 0.524], ["Ti", 0.1714, 0.3199, 0.687], ["Ti", 0.0853, 0.3189, 0.7977], ["O", 0.3538, 0.9042, 0.5834], ["O", 0.2309, 0.3865, 0.938], ["O", 0.5222, 0.3725, 0.8152], ["O", 0.9056, 0.1621, 0.7051], ["Ga", 0.5703, 0.6725, 0.5238], ["O", 0.3843, 0.0745, 0.6326], ["O", 0.0839, 0.1427, 0.7964], ["O", 0.9252, 0.6706, 0.8051], ["O", 0.1213, 0.6177, 0.9752], ["Ti", 0.3941, 0.9122, 0.6376], ["O", 0.8422, 0.0589, 0.7689], ["Ti", 0.042, 0.9553, 0.9471], ["O", 0.0129, 0.7432, 0.6628], ["O", 0.0736, 0.0657, 0.9877], ["O", 0.7601, 0.2441, 0.5151], ["O", 0.1716, 0.6757, 0.8165], ["O", 0.0689, 0.5668, 0.4816], ["O", 0.5534, 0.8935, 0.6328], ["Ti", 0.8175, 0.2192, 0.7524], ["Ti", 0.8855, 0.3452, 0.5234], ["O", 0.5117, 0.2161, 0.9634], ["O", 0.2048, 0.9474, 0.9377], ["O", 0.0809, 0.3033, 0.8546], ["O", 0.2817, 0.2305, 0.8857], ["O", 0.6717, 0.4017, 0.5956], ["O", 0.2621, 0.9451, 0.6711], ["Ti", 0.2501, 0.1254, 0.798], ["O", 0.866, 0.1456, 0.6168], ["O", 0.2613, 0.4586, 0.677], ["Ti", 0.2657, 0.6632, 0.7734], ["Ga", 0.4497, 0.8872, 0.5335], ["O", 0.4762, 0.3073, 0.8959], ["O", 0.9724, 0.1829, 0.5391], ["O", 0.0346, 0.049, 0.9007], ["Ti", 0.0169, 0.6372, 0.9272], ["O", 0.3962, 0.2361, 0.5728], ["Ti", 0.9113, 0.0679, 0.5657], ["O", 0.0617, 0.3574, 0.5254], ["O", 0.9275, 0.5551, 0.7316], ["O", 0.0861, 0.5246, 0.8892], ["Ti", 0.49, 0.0164, 0.8462], ["Ti", 0.1753, 0.3941, 0.885], ["O", 0.3848, 0.7727, 0.677], ["Ti", 0.2882, 0.0851, 0.6905], ["O", 0.4622, 0.998, 0.7067], ["O", 0.2739, 0.0724, 0.747], ["O", 0.7209, 0.9664, 0.697], ["O", 0.0756, 0.804, 0.5909], ["O", 0.4954, 0.8743, 0.8286], ["O", 0.6289, 0.2025, 0.5781], ["O", 0.0116, 0.8017, 0.9578], ["O", 0.8837, 0.3533, 0.5874], ["O", 0.8703, 0.0947, 0.8556], ["O", 0.7292, 0.2105, 0.8038], ["Ti", 0.0414, 0.6195, 0.8375], ["Ti", 0.6911, 0.8602, 0.6528], ["O", 0.6432, 0.6274, 0.5702], ["O", 0.3751, 0.3615, 0.99], ["Ti", 0.3642, 0.2759, 0.9398], ["O", 0.8278, 0.4884, 0.5297], ["O", 0.0259, 0.0058, 0.5994], ["O", 0.4083, 0.9294, 0.4795], ["O", 0.2048, 0.8427, 0.5168], ["O", 0.753, 0.879, 0.8141], ["O", 0.9767, 0.9806, 0.6764], ["O", 0.2012, 0.037, 0.8475], ["O", 0.704, 0.2999, 0.8779], ["O", 0.5141, 0.369, 0.7236], ["O", 0.8875, 0.5802, 0.9415], ["Ti", 0.5942, 0.6217, 0.7066], ["Ga", 0.3641, 0.4018, 0.5167], ["Ti", 0.7439, 0.0543, 0.821], ["O", 0.4042, 0.0118, 0.8939], ["O", 0.2657, 0.275, 0.5072], ["Ti", 0.6526, 0.1131, 0.5327], ["O", 0.7811, 0.4584, 0.818], ["O", 0.5651, 0.7917, 0.7422], ["O", 0.6824, 0.389, 0.9538], ["O", 0.0525, 0.5641, 0.5765], ["Ti", 0.1147, 0.5042, 0.5286], ["O", 0.8287, 0.8693, 0.622], ["Ti", 0.9882, 0.1506, 0.6595], ["O", 0.2559, 0.2789, 0.8001], ["O", 0.445, 0.5662, 0.6899], ["O", 0.0388, 0.3046, 0.6506], ["Ti", 0.0916, 0.6582, 0.6161]]}, "definitions": "The barrier for holes is the channel's valence edge less the insulator's, and that for electrons is the insulator's conduction edge less the channel's. By our own rule, the glass's valence edge passes over one filled level for every 20 anions, which in oxides usually puts it 0.2 to 0.7 eV under the highest, and with nitrogen can put it further. Its conduction edge passes over up to as many empty levels that are spread over fewer than ten atoms.", "run_times": ["r²SCAN and HSE06 on the channel's crystal in our DFT code (8 atoms): 279 s on 16 vCPUs (AMD EPYC).", "melt, quench and vibrations of the glass with PET-MAD, 6 runs (116 atoms): 2,723 to 2,980 s each on 4 vCPUs (AMD EPYC).", "r²SCAN relaxation of the glass in our DFT code, 6 runs (116 atoms): 163 to 1,344 s each on 16 vCPUs (AMD EPYC).", "levels of the glass in our DFT code, once with HSE06 and twice with dielectric-dependent PBE0, 6 runs (116 atoms): 419 to 991 s each on 16 vCPUs (AMD EPYC, Intel Xeon).", "melt and quench of the insulator on the channel with PET-MAD, 10 runs (245 atoms): 1,042 to 2,178 s each on 16 vCPUs (AMD EPYC).", "r²SCAN relaxation of the stack in our DFT code, 10 runs (245 atoms): 203 to 602 s each on 16 vCPUs (AMD EPYC, Intel Xeon)."]}